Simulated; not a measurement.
{"formula": "Nd3N2SeBr", "space_group": "Pnma", "property": "effective masses", "method": {"name": "r²SCAN+rVV10 without spin–orbit coupling or phonons, as the bare bands' conductivity masses, averaged over each edge's carriers at 300 K", "program": "Our DFT code and BoltzTraP2 26.3.1", "known_error": "We have no test with 4f electrons in the core, and in our tests against HSE06 with spin–orbit coupling, r²SCAN's mean masses were 8% off for the electrons of 12 semiconductors and 13% off for the holes of nine, which were mostly too light."}, "notes": ["A carrier's mass is the harmonic mean over directions.", "The distance to the next band is the least at one k-point, among the states within 0.1 eV of the edge.", "Real 4f levels, which are left out, can lie within the gap, and then take the place of a band edge.", "The remaining notes are on the crystal's structure and ground state.", "Nd is calculated as trivalent, with its 4f electrons held in the core, so their moment and levels are left out. Its PAW file is pslibrary's, regenerated with an added f projector that was set by agreement with VASP.", "The gap in r²SCAN+rVV10 is typically 20 to 30% too narrow, by our tests."], "caution": "Some of these results are doubtful; see the notes after them.", "structure": {"cell": {"a": 13.19, "b": 4.099, "c": 12.599}, "sites": [["Nd", "4c", 0.0225, 0.25, 0.1151], ["Nd", "4c", 0.1981, 0.25, 0.8445], ["Nd", "4c", 0.4108, 0.25, 0.1101], ["N", "4c", 0.0528, 0.25, 0.9331], ["N", "4c", 0.3567, 0.25, 0.2721], ["Se", "4c", 0.4352, 0.25, 0.8539], ["Br", "4c", 0.257, 0.25, 0.5593]], "relaxed_in": "r²SCAN+rVV10", "starting_structure": "a calculated one from the Materials Project"}, "values": {"electron_mass_mₑ": 1.1, "electron_masses_by_direction_mₑ": {"along b": 0.42, "along c": 6.0, "along a": 6.9}, "electron_density_of_states_mass_mₑ": 2.7, "effective_density_of_conduction_states_at_300_K_per_cm3": 1.1e+20, "conduction_bottom_at": "Γ", "distance_to_the_next_conduction_band_eV": 0.0, "hole_mass_mₑ": 2.1, "hole_masses_by_direction_mₑ": {"along b": 0.86, "along c": 7.1, "along a": 7.7}, "hole_density_of_states_mass_mₑ": 5.5, "effective_density_of_valence_states_at_300_K_per_cm3": 3.2e+20, "valence_top_at": "Γ", "distance_to_the_next_valence_band_eV": 0.0}, "ground_state": {"method": "r²SCAN+rVV10", "program": "our DFT code", "energy_above_hull_meV_per_atom": 98, "magnetic_order_without_4f_moments": "none"}, "notes_on_the_results": {"notes": ["A check of the slopes at some points suggests that the interpolation makes the holes about 10% too light."]}, "run_times": {"this_property": ["Our DFT code, r²SCAN+rVV10 single point with band energies, 6 runs (28 atoms, 20 k-points): from 20 s (bands at 24 k-points) to 75 s (bands at 320 k-points) on 16 vCPUs (AMD EPYC), summing to 5.5 min.", "Our DFT code, r²SCAN+rVV10 single point with band energies (28 atoms, 20 k-points, bands at 2 k-points): 27 s on 4 vCPUs (AMD EPYC).", "BoltzTraP2, band interpolation and Boltzmann transport (28 atoms, 12 bands, 621 irreducible k-points): 14 s on 4 vCPUs (AMD EPYC).", "Together these used 90 vCPU-minutes."]}}